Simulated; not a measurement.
{"formula": "LaCoIr", "space_group": "C2/m", "property": "orbital make-up of the electronic states", "method": {"name": "r²SCAN, with Löwdin's projections of the states", "program": "our DFT code", "known_error": "In our tests on 61 crystals, our DFT code and VASP agreed within 0.05 eV on a centre and 1 point on a share nine times in ten, but another choice of orbitals often changes a share by 10 to 60% of itself, and typically moves a centre by 0.1 eV, or by 0.3 for an early metal's d and 0.7 for a metal's p."}, "notes": ["Our DFT code projects the states on free atoms' orbitals, made orthogonal by Löwdin's method, and our own script averages over energy, so counts and shares are approximate.", "A shell's centre is the mean energy of the middle 80% of its filled states, over all its element's atoms, and its marks are the means around their 10% and 90% points. Its count includes its share of the bonds, so a formally empty shell has one too.", "Energies are from the Fermi level, and states are counted down to −12 eV, or −17 for La 5d. A shell may have gaps between its marks, so its centre is a mean and needn't be a level. Weight in a distant band can pull a mark far out, and the centre too.", "Densities of states are of both spins, and are converged to about 5%, except beside narrow peaks and in dips. Those at the Fermi level are averaged over about 0.1 eV, so beside a steep edge they take in its tail.", "The rest of the states lies in shells that aren't named, such as most elements' outer s, or in no orbital, as between the atoms. Most metals' empty p shells aren't projected on, so their neighbours' counts and shares take in part of that weight.", "The d shell of La is wide enough to take in part of the neighbours' states, so its weight in the filled states and at the Fermi level can be too high.", "The f shell of La is empty in the free atom, so its count is mixed in from other states, and its weight in the filled states and at the Fermi level depends much on the projection.", "These states are calculated without spin–orbit coupling, which would split Ir 5d.", "The remaining notes are on the crystal's structure and ground state.", "r²SCAN puts the magnetic metals Cr, Fe and Co too low in energy beside many of their compounds, so one that has been made can seem unstable, most of all where that element is among its competing phases.", "r²SCAN can give a metal moments that are too large, or that the real one lacks, and can choose the wrong order."], "caution": "The crystal's structure or ground state is in some doubt; see the notes after the results.", "structure": {"cell": {"a": 9.134, "b": 5.057, "c": 5.637, "beta": 123.44}, "sites": [["La", "4i", 0.3783, 0, 0.6369], ["Co", "4e", 0.25, 0.25, 0], ["Ir", "2a", 0, 0, 0], ["Ir", "2c", 0, 0, 0.5]], "relaxed_in": "r²SCAN", "starting_structure": "a calculated one from the Alexandria database"}, "values": {"filled_shells": {"La 5d": {"electrons_per_atom": 2.4, "centre_eV": -2.87, "lower_mark_eV": -5.2, "upper_mark_eV": -0.7}, "La 4f": {"electrons_per_atom": 0.3, "centre_eV": -2.0, "lower_mark_eV": -3.9, "upper_mark_eV": -0.5}, "Co 3d": {"electrons_per_atom": 7.7, "centre_eV": -2.26, "lower_mark_eV": -3.9, "upper_mark_eV": -0.7}, "Ir 5d": {"electrons_per_atom": 8.0, "centre_eV": -2.72, "lower_mark_eV": -4.4, "upper_mark_eV": -1.0}}, "states_at_the_fermi_level_per_eV_per_atom": 0.47, "mean_states_per_eV_per_atom_in_ranges_from_the_fermi_level": {"−1.5 to 0 eV": 1.08, "−0.3 to 0 eV": 0.58, "0 to 0.3 eV": 0.43, "0 to 1.5 eV": 0.77}, "shares_at_the_fermi_level_percent": {"Co 3d": 41, "Ir 5d": 26, "La 5d": 16, "La 4f": 3, "the rest": 13}, "states_at_the_fermi_level_per_eV_per_atom_of_its_element": {"La 5d": 0.23, "La 4f": 0.044, "Co 3d": 0.59, "Ir 5d": 0.38}}, "ground_state": {"method": "r²SCAN", "program": "our DFT code", "energy_above_hull_meV_per_atom": 109, "magnetic_order": "antiferromagnetic"}, "notes_on_the_results": {"notes": ["Within 1.5 eV of the Fermi level the density of states, per eV and atom and averaged over about 0.1 eV, is highest (1.49) at −1.20 eV. Within 1.5 eV of the Fermi level it is lowest (0.42) at +0.20 eV.", "The remaining notes are on the crystal's structure and ground state.", "The crystal's relaxation began in space group Imma with 6 atoms in the primitive cell, and didn't keep that symmetry.", "Against the structure on which the magnetic orders were first compared, the lowest one's relaxation strains the crystal by up to 5.2% and shifts atoms by up to 0.05 Å."]}, "run_times": {"this_property": ["Our DFT code, r²SCAN single point with density of states (12 atoms, 256 k-points, 1,575-point k-mesh for the density of states, spin-polarised): 67 s on 16 vCPUs (AMD EPYC)."]}}